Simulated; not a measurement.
{"formula": "Cu4AuSb", "space_group": "F-43m", "property": "electric field gradients and quadrupole couplings", "method": {"name": "r²SCAN", "program": "dft", "known_error": "In our tests on 74 crystals, 83 quadrupole couplings of various elements lay typically 10% from the measured ones, and within 25% four times in five, though small ones can be far off."}, "notes": ["The gradients are for atoms at rest. Vzz is the tensor's principal value of largest size. A coupling is the size of eQVzz/h, for the isotope's tabulated quadrupole moment Q (Stone, IAEA, INDC(NDS)-0833, 2021).", "Spin–orbit coupling is left out, which can move the gradients at and beside Au and Sb. In our tests it moved some heavy elements' by next to nothing, and Bi's in Bi₂Se₃ by over half."], "structure": {"cell": {"a": 7.01}, "sites": [["Cu", "16e", 0.6253, 0.6253, 0.6253], ["Au", "4a", 0, 0, 0], ["Sb", "4c", 0.25, 0.25, 0.25]], "relaxed_in": "r²SCAN", "starting_structure": "a calculated one from the Alexandria database"}, "values": {"sites": {"Cu": {"Vzz_1e21_V_per_m2": -5.56, "asymmetry": 0.0, "Vzz_axis": "along ⟨111⟩", "isotope": "63Cu", "quadrupole_coupling_size_MHz": 29.6, "highest_NQR_line_MHz": 14.8}, "Au": {"Vzz_1e21_V_per_m2": 0.0}, "Sb": {"Vzz_1e21_V_per_m2": 0.0}}}, "ground_state": {"method": "r²SCAN", "program": "dft", "energy_above_hull_meV_per_atom": 108, "magnetic_order": "none"}, "notes_on_the_results": {"notes": ["Among the atoms of Cu, Vzz lies along 4 different directions.", "By Löwdin's projections, Cu's d orbitals hold 9.80 electrons, and dxy + dx²−y² − (dxz + dyz)/2 − dz² is +0.01, with z along the axis of Vzz. These counts move charge from anions to cations, so they compare only between sites with like neighbours, and to about 0.03 electron. A positive imbalance makes Vzz more positive, but uneven p orbitals, which aren't counted, often outweigh it."]}, "run_times": {"this_property": ["r²SCAN single point with electric field gradients, 2 runs (6 atoms): 32 s (13×13×13 k-mesh) and 53 s (17×17×17 k-mesh) on 4 vCPUs (Intel Xeon).", "r²SCAN single point (6 atoms, 1,024 k-points): 30 s on 4 vCPUs (Intel Xeon).", "Together these used 7.7 vCPU-minutes."]}}